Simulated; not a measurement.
{"formula": "Pt5ZnP", "space_group": "P4/mmm", "property": "orbital make-up of the electronic states", "method": {"name": "r²SCAN, with Löwdin's projections of the states", "program": "our DFT code", "known_error": "In our tests on 61 crystals, our DFT code and VASP agreed within 0.05 eV on a centre and 1 point on a share nine times in ten, but another choice of orbitals often changes a share by 10 to 60% of itself, and typically moves a centre by 0.1 eV, or by 0.3 for an early metal's d and 0.7 for a metal's p."}, "notes": ["Our DFT code projects the states on free atoms' orbitals, made orthogonal by Löwdin's method, and our own script averages over energy, so counts and shares are approximate.", "A shell's centre is the mean energy of the middle 80% of its filled states, over all its element's atoms, and its marks are the means around their 10% and 90% points. Its count includes its share of the bonds, so a formally empty shell has one too.", "In our tests against measurement (in arXiv:1505.05245 and arXiv:2007.11150), r²SCAN put the d states of Zn and Cd 1.6 to 3.2 eV too high.", "Energies are from the Fermi level, and states are counted down to −12 eV, or −17 for Zn 3d and P 3p. A shell may have gaps between its marks, so its centre is a mean and needn't be a level. Weight in a distant band can pull a mark far out, and the centre too.", "Densities of states are of both spins, and are converged to about 5%, except beside narrow peaks and in dips. Those at the Fermi level are averaged over about 0.1 eV, so beside a steep edge they take in its tail.", "The rest of the states lies in shells that aren't named, such as most elements' outer s, or in no orbital, as between the atoms. Most metals' empty p shells aren't projected on, so their neighbours' counts and shares take in part of that weight.", "These states are calculated without spin–orbit coupling, which would split Pt 5d."], "values": {"filled_shells": {"Pt 5d": {"electrons_per_atom": 9.0, "centre_eV": -3.35, "lower_mark_eV": -6.2, "upper_mark_eV": -1.0}, "Zn 3d": {"electrons_per_atom": 10.0, "centre_eV": -6.92, "lower_mark_eV": -7.2, "upper_mark_eV": -5.8}, "P 3p": {"electrons_per_atom": 3.5, "centre_eV": -6.1, "lower_mark_eV": -8.3, "upper_mark_eV": -1.3}}, "states_at_the_fermi_level_per_eV_per_atom": 0.4, "mean_states_per_eV_per_atom_in_ranges_from_the_fermi_level": {"−1.5 to 0 eV": 0.89, "−0.3 to 0 eV": 0.52, "0 to 0.3 eV": 0.28, "0 to 1.5 eV": 0.24}, "shares_at_the_fermi_level_percent": {"Pt 5d": 81, "P 3p": 5, "the rest": 14}, "states_at_the_fermi_level_per_eV_per_atom_of_its_element": {"Pt 5d": 0.45, "Zn 3d": 0.006, "P 3p": 0.13}}, "structure": {"cell": {"a": 3.888, "c": 6.944}, "sites": [["Pt", "1a", 0, 0, 0], ["Pt", "4i", 0, 0.5, 0.2908], ["Zn", "1c", 0.5, 0.5, 0], ["P", "1b", 0, 0, 0.5]], "relaxed_in": "r²SCAN", "starting_structure": "a calculated one from the Materials Project"}, "ground_state": {"method": "r²SCAN", "program": "our DFT code", "energy_above_hull_meV_per_atom": 0, "magnetic_order": "none"}, "notes_on_the_results": {"notes": ["Within 1.5 eV of the Fermi level the density of states, per eV and atom and averaged over about 0.1 eV, is highest (1.75) at the lower end of that range. Within 1.5 eV of the Fermi level it is lowest (0.13) at +0.65 eV."]}, "run_times": {"this_property": ["Our DFT code, r²SCAN single point with density of states (7 atoms, 405 k-points, 2,890-point k-mesh for the density of states): 18 s on 4 vCPUs (AMD EPYC)."]}}